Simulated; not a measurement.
{"formula": "EuNpO3", "space_group": "Pnma", "property": "electric field gradients and quadrupole couplings", "method": {"name": "r²SCAN+U (U = 1 eV on Np)", "program": "dft", "known_error": "In our tests on 74 crystals, none a known magnet or with a U, 83 quadrupole couplings lay typically 10% from the measured ones, but small ones can be far off, and in four salts with nearly degenerate d orbitals Fe's Mössbauer splittings were mostly 1.6 to 3 times too large."}, "notes": ["The gradients are for atoms at rest. Vzz is the tensor's principal value of largest size. A coupling is the size of eQVzz/h, for the isotope's tabulated quadrupole moment Q (Stone, IAEA, INDC(NDS)-0833, 2021). A site's number counts its element's sites in the structure's order.", "Spin–orbit coupling is left out, which can move the gradients at and beside Eu and Np. In our tests it moved some heavy elements' by next to nothing, and Bi's in Bi₂Se₃ by over half.", "We haven't compared a gradient at Eu with measurement, so the known error doesn't cover it.", "The gradients are those of the magnetic state, whose order, uneven filling of the orbitals or slight distortion can give a site a gradient or an asymmetry that the structure's symmetry forbids. Where it makes a site's atoms differ, the largest is given. An NQR line leaves out the hyperfine field of that order, which would split it.", "The remaining notes are on the crystal's structure and ground state.", "r²SCAN can make the volume of a compound of divalent Eu 5% too small.", "The ground state's moments on neptunium are the spins alone, without the orbital moments that spin–orbit coupling brings. The real moments on neptunium, and their order, may be quite different, or they may vanish.", "r²SCAN puts europium's filled 4f states too high, so the real gap may be much wider than r²SCAN's.", "The ground state's two gaps alone don't show whether spin–orbit coupling has inverted the bands.", "With spin–orbit coupling a gap in r²SCAN+U is usually too narrow, unless the bands are inverted, so it needn't be nearer the real one than the gap without.", "r²SCAN+U can choose the wrong magnetic order, or give one to a crystal that really has none."], "caution": "The crystal's structure or ground state is in some doubt; see the notes after the results.", "structure": {"cell": {"a": 6.144, "b": 8.565, "c": 5.947}, "sites": [["Eu", "4c", 0.0513, 0.25, 0.4826], ["Np", "4a", 0, 0, 0], ["O", "4c", 0.4467, 0.25, 0.6232], ["O", "8d", 0.1994, 0.5668, 0.6975]], "relaxed_in": "r²SCAN+U (U = 1 eV on Np)", "starting_structure": "a calculated one from the Materials Project"}, "values": {"sites": {"Eu": {"Vzz_1e21_V_per_m2": -14.5, "asymmetry": 0.69, "isotope": "151Eu", "quadrupole_coupling_size_MHz": 316, "highest_NQR_line_MHz": 88.1}, "Np": {"Vzz_1e21_V_per_m2": null}, "O1": {"Vzz_1e21_V_per_m2": -0.28, "asymmetry": 0.24, "Vzz_axis": "at 69° to its shortest bond (to Np)", "isotope": "17O", "quadrupole_coupling_size_MHz": 0.175, "highest_NQR_line_MHz": 0.052}, "O2": {"Vzz_1e21_V_per_m2": 1.6, "asymmetry": 0.22, "Vzz_axis": "at 86° to its shortest bond (to Np)", "isotope": "17O", "quadrupole_coupling_size_MHz": 0.991, "highest_NQR_line_MHz": 0.294}}}, "ground_state": {"method": "r²SCAN+U", "program": "dft", "energy_above_hull_meV_per_atom": 22, "magnetic_order": "ferromagnetic"}, "notes_on_the_results": {"notes": ["In 10²¹ V/m², Vzz comes out as +15.7 (asymmetry 0.29) at Np. That isn't given as a value, since the f shell may be partly filled, and this calculation can't be relied on for which of its orbitals are filled.", "By Löwdin's projections, O1's p orbital along the axis of Vzz holds 1.65 electrons, and the two across it 1.62 each on average; O2's p orbital along the axis of Vzz holds 1.63 electrons, and the two across it 1.62 each on average. These counts move charge from anions to cations, so they compare only between sites with like neighbours, and to about 0.03 electron. In our tests an imbalance of under 0.2 electron followed the gradient poorly.", "The remaining notes are on the crystal's structure and ground state.", "The electrons with a U may settle in several states, and this is the lowest that a search found in this cell."]}, "run_times": {"this_property": ["r²SCAN+U single point with electric field gradients (20 atoms, 144 k-points, spin-polarised): 90 s on 16 vCPUs (Intel Xeon).", "r²SCAN+U single point (20 atoms, 144 k-points, spin-polarised): 2.8 min on 16 vCPUs (Intel Xeon).", "Together these used 69 vCPU-minutes."]}}